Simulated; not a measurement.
{"formula": "SrBi2Ta2O9", "space_group": "I4/mmm", "property": "Bader charges", "method": {"name": "r²SCAN, with Bader's analysis of the density", "program": "our DFT code", "known_error": "In our tests on over 100 crystals, our DFT code's and VASP's mean charges of an element differed by 0.01 e in the median, and by about 0.3 e at most, in perchlorates, where our DFT code's match a calculation with all the electrons."}, "notes": ["Sites are numbered by element in the order of the structure's list, and are given only where an element's atoms differ by 0.05 e or more.", "A Bader charge is not an oxidation state: in a salt it's usually smaller, and in an alloy it also counts how the atoms share the space.", "Our own script averages the atoms' charges, and gives any maximum of the density on a bond between two like atoms of a non-metal or metalloid to those atoms.", "The values leave out spin–orbit coupling.", "The remaining notes are on the crystal's structure and ground state.", "A real form can lie above another if it is made at high pressure or temperature. DFT can also misrank two forms, as r²SCAN puts rutile above anatase, and hcp Co above bcc.", "With spin–orbit coupling a gap in r²SCAN is usually too narrow, so it needn't be nearer the real one than the gap without."], "structure": {"cell": {"a": 3.905, "c": 24.673}, "sites": [["Sr", "2a", 0, 0, 0], ["Bi", "4e", 0, 0, 0.2005], ["Ta", "4e", 0, 0, 0.4138], ["O", "2b", 0, 0, 0.5], ["O", "4d", 0, 0.5, 0.25], ["O", "4e", 0, 0, 0.3377], ["O", "8g", 0, 0.5, 0.0774]], "relaxed_in": "r²SCAN", "starting_structure": "a calculated one from the Materials Project"}, "values": {"mean_charges_e": {"Sr": 1.64, "Bi": 1.99, "Ta": 3.02, "O": -1.3}, "charges_of_unlike_sites_e": {"O1": -1.41, "O2": -1.21, "O3": -1.26, "O4": -1.33}, "mean_basin_volumes_Å3": {"Sr": 15.3, "Bi": 19.0, "Ta": 8.8, "O": 13.0}}, "ground_state": {"method": "r²SCAN", "program": "our DFT code", "energy_above_hull_meV_per_atom": 21, "magnetic_order": "none"}, "notes_on_the_results": {"notes": ["The remaining notes are on the crystal's structure and ground state.", "The crystal lies 21 meV per atom above another structure of this formula, a measured one (COD 1525918) in space group Cmc2_1.", "Without spin–orbit coupling, a wide gap in r²SCAN of an oxide of Bi is typically within about 10% of the measured edge of absorption."]}, "run_times": {"this_property": ["Our DFT code, r²SCAN single point with Bader charges (14 atoms, 200 k-points): 16 s on 4 vCPUs (AMD EPYC)."]}}